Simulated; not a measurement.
{"formula": "Sr3CdO4", "space_group": "Cmmm", "property": "orbital make-up of the electronic states", "method": {"name": "r²SCAN, with Löwdin's projections of the states", "program": "our DFT code", "known_error": "In our tests on 61 crystals, our DFT code and VASP agreed within 0.05 eV on a centre and 1 point on a share nine times in ten, but another choice of orbitals often changes a share by 10 to 60% of itself, and typically moves a centre by 0.1 eV, or by 0.3 for an early metal's d and 0.7 for a metal's p."}, "notes": ["Our DFT code projects the states on free atoms' orbitals, made orthogonal by Löwdin's method, and our own script averages over energy, so counts and shares are approximate.", "A shell's centre is the mean energy of the middle 80% of its filled states, over all its element's atoms, and its marks are the means around their 10% and 90% points. Its count includes its share of the bonds, so a formally empty shell has one too.", "What a shell has below the lowest energy that is counted, as in the 2s bands of N, O and F, is left out, so its count can be short.", "In our tests against measurement (in arXiv:1505.05245 and arXiv:2007.11150), r²SCAN put the d states of Zn and Cd 1.6 to 3.2 eV too high.", "Energies are from the valence-band top, and states are counted down to −12 eV, or −17 for Cd 4d. A shell may have gaps between its marks, so its centre is a mean and needn't be a level. Weight in a distant band can pull a mark far out, and the centre too.", "The shares of the highest filled and the lowest empty state are means over any states that are degenerate with them. Those within 0.3 eV can differ, since a flatter band nearby can outweigh that state.", "The empty d shell of Sr is projected on for the shares, and not for the counts.", "The d shell of Sr is wide enough to take in part of the neighbours' states, so its weight in the filled states can be too high.", "The remaining notes are on the crystal's structure and ground state.", "The gap in r²SCAN is typically 20 to 30% too narrow, by our tests."], "caution": "Some of these results are doubtful; see the notes after them.", "values": {"filled_shells": {"Cd 4d": {"electrons_per_atom": 10.0, "centre_eV": -6.58, "lower_mark_eV": -6.7, "upper_mark_eV": -6.4}, "O 2p": {"electrons_per_atom": 5.3, "centre_eV": -0.96, "lower_mark_eV": -2.2, "upper_mark_eV": -0.2}}, "shares_within_0.3_eV_of_the_valence_band_top_percent": {"O 2p": 91, "Sr 4d": 3, "Cd 4d": 2, "the rest": 4}, "shares_within_0.3_eV_of_the_conduction_band_bottom_percent": {"O 2p": 13, "Sr 4d": 2, "the rest": 85}, "shares_of_the_highest_filled_state_percent": {"O 2p": 92, "Cd 4d": 4, "Sr 4d": 1, "the rest": 3}, "shares_of_the_lowest_empty_state_percent": {"O 2p": 8, "Sr 4d": 2, "the rest": 90}}, "structure": {"cell": {"a": 7.091, "b": 10.095, "c": 3.584}, "sites": [["Sr", "2a", 0, 0, 0], ["Sr", "4f", 0.25, 0.25, 0.5], ["Cd", "2b", 0.5, 0, 0], ["O", "4h", 0.2579, 0, 0.5], ["O", "4i", 0, 0.2512, 0]], "relaxed_in": "r²SCAN", "starting_structure": "a calculated one from the Alexandria database"}, "ground_state": {"method": "r²SCAN", "program": "our DFT code", "energy_above_hull_meV_per_atom": 30, "magnetic_order": "none"}, "notes_on_the_results": {"notes": ["The rest of the states lies in shells that aren't named, such as most elements' outer s, or in no orbital, as between the atoms. At the conduction-band bottom it is so large that the named shells are a poor description. Most metals' empty p shells aren't projected on, so their neighbours' counts and shares take in part of that weight.", "The remaining notes are on the crystal's structure and ground state.", "Learned potentials relaxed some other structures of this formula and put them higher, and DFT didn't calculate them, so one may still be lower."]}, "run_times": {"this_property": ["Our DFT code, r²SCAN single point with density of states, 2 runs (8 atoms, 175 k-points, 1,600-point k-mesh for the density of states): 13 to 20 s each on 16 vCPUs (Intel Xeon).", "Of these, the runs added for the analysis of the shells (methods run: r²SCAN) used 5.3 vCPU-minutes.", "Of these, the runs added for the analysis of the band edges (methods run: r²SCAN) used 3.5 vCPU-minutes.", "A calculation may also rest on runs that weren't added for it."]}}